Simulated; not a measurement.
{"formula": "Rh2ZnIn2", "space_group": "Immm", "property": "plasma frequency and Fermi velocity", "method": {"name": "r²SCAN", "program": "The DFT code and BoltzTraP2 26.3.1", "known_error": "In our tests on 28 metals, its plasma frequencies missed the measured ones by 13% in the median and were mostly too high, most of all in the magnets Fe and FeSn, at 1.7 and 2.6 times the measured."}, "notes": ["BoltzTraP2 interpolated the bands from 356 irreducible k-points. The sums over the Fermi surface are at 300 K, without spin–orbit coupling. The plasma frequency is Drude's, unscreened. All electrons are taken to have one mean free path λ, which isn't calculated. Correlations that make electrons heavier are left out."], "structure": {"cell": {"a": 3.907, "b": 5.803, "c": 7.605}, "sites": [["Rh", "4g", 0, 0.2657, 0], ["Zn", "2b", 0, 0.5, 0.5], ["In", "4i", 0, 0, 0.2995]], "relaxed_in": "r²SCAN", "starting_structure": "a calculated one from the Alexandria database"}, "values": {"plasma_frequency_eV": 5.83, "rms_fermi_velocity_1e5_m_per_s": 8.52, "resistivity_times_mean_free_path_1e-16_ohm_m2": 12.8, "lowest_plasma_frequency_eV": 4.2, "highest_plasma_frequency_eV": 6.7, "resistivity_times_mean_free_path_along_best_axis_1e-16_ohm_m2": 10.3, "resistivity_times_mean_free_path_along_worst_axis_1e-16_ohm_m2": 22.2}, "ground_state": {"method": "r²SCAN", "program": "dft", "energy_above_hull_meV_per_atom": 47, "magnetic_order": "none"}, "notes_on_the_results": {"notes": ["The plasma frequency is 6.70 eV along c, 6.29 along a and 4.20 along b, with a root mean square of 5.83. On their own k-mesh, these sums have 0.31 states per eV and atom at the Fermi level.", "The resistivity times λ is 10.3 × 10⁻¹⁶ Ω m² along c, 10.7 along a and 22.2 along b, with a harmonic mean of 12.8."]}, "run_times": {"this_property": ["r²SCAN single point with band energies, 3 runs (5 atoms, 576 k-points): from 13 s (bands at 152 k-points) to 21 s (bands at 320 k-points) on 4 vCPUs (AMD EPYC), summing to 50 s.", "BoltzTraP2, band interpolation and Boltzmann transport, 2 runs (5 atoms, 3 bands): 11 s (152 irreducible k-points) and 12 s (356 irreducible k-points) on 4 vCPUs (AMD EPYC).", "Together these used 4.9 vCPU-minutes."]}}